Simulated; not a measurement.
{"formula": "WN2", "space_group": "Fd-3m", "property": "point defect", "of": {"defect": "N vacancy"}, "method": {"name": "r²SCAN supercell at one k-point, searched from several starting structures in PBEsol, corrected for its size, and set against HSE06's band edges", "program": "VASP 6.6.1, with our DFT code for the band edges and the permittivity, and pydefect 0.10.1 for the correction", "known_error": "Seven anion vacancies' levels were 0.6 eV from measured ones on average; formation energies were 0.5 eV off for Schottky and Frenkel pairs, nearly all in halides, and a like calculation of neutral oxygen vacancies was 0.8 eV off."}, "notes": ["Charges from +3 to −1 were calculated, in a supercell of 48 atoms whose images lie 12.0 Å apart. There, at one mean-value k-point, away from Γ, VASP relaxed nine defect structures with PBEsol, and then, with r²SCAN, the best at each charge that the defect held. A relaxation stops, often at its first step in the second functional, once it is predicted to gain under 4 meV more in the first or 8 meV in the second, and that gain is counted. One that runs out of steps may have up to 50 meV left. The size correction (after Kumagai and Oba) uses a static permittivity of 24."], "caution": "Some of these results are doubtful; see the notes after them.", "values": {"host_band_gap_eV": 1.38, "stable_charges": [1, 0], "transition_levels": [{"charges": "+1/0", "above_valence_band_eV": 1.37, "below_conduction_band_eV": 0.0, "kind": "shallow donor"}], "formation_energy_with_fermi_level_at_valence_band_top_eV": {"+1": 1.5, "0": 2.87}, "formation_energy_with_fermi_level_in_mid_gap_eV": 2.19, "growth_for_these_energies": {"chemical_potentials_from_elements_at_0_K_eV": {"N": 0.0}, "in_equilibrium_with": ["the phases into which the crystal would decompose, in its place"]}}, "structure": {"origin_choice": 2, "cell": {"a": 8.504}, "sites": [["W", "8a", 0.125, 0.125, 0.125], ["N", "16c", 0, 0, 0]], "relaxed_in": "r²SCAN", "starting_structure": "a calculated one from the Materials Project"}, "ground_state": {"method": "r²SCAN", "program": "our DFT code", "energy_above_hull_meV_per_atom": 166, "magnetic_order": "none"}, "notes_on_the_results": {"notes": ["Aligned by the mean electrostatic potential, HSE06's valence-band top lies 0.37 eV below r²SCAN's, and its conduction-band bottom 0.14 eV above r²SCAN's, whose gap is 0.87 eV with the supercell's settings. These values leave out spin–orbit coupling, which narrows the ground state's gap by 0.05 eV. Unless it is said below, a deep level stays put while those edges move, so its depth changes by that edge's shift.", "The level (+1/0) is shallow: no deeper state of its electron was found by a search that began in PBEsol, and a hydrogen-like model with a calculated band mass of 0.23 free-electron masses binds it by under 0.01 eV.", "At a charge of +1, its 2 nearest W (at first 1.84 Å away) move about 0.2 Å inwards.", "By these energies the crystal can't form from N₂ at 1000 K and 1 bar (−1.03 eV for N), so, of the growths that its competing phases allow, the one that needs the least of that gas is taken, whether or not it is the best. These energies put the crystal 163 meV per atom above its competing phases of other formulas, so it is taken as level with them, which narrows the chemical potentials' range or fixes them.", "No growth is in equilibrium with so unstable a crystal. Its own atoms' chemical potentials are on average 0.16 eV higher than those that are used, and one element's may be many times that, which would shift the formation energies, but not the levels.", "The remaining notes are on the crystal's structure and ground state.", "The crystal's relaxation moved far from the starting structure.", "The crystal's relaxation began in space group I-42d with 6 atoms in the primitive cell, and ended within 0.03 Å of the higher symmetry of space group Fd-3m.", "Another structure of this formula, one from the Materials Project in space group P6_3/mmc, lies 59 meV per atom below the crystal.", "At its size, the gap in r²SCAN is typically 20 to 40% too narrow, by our tests, and can be under half the real one."]}, "run_times": {"this_property": ["Our DFT code, r²SCAN single point (6 atoms, 6×6×6 k-mesh): 8 s on 4 vCPUs (AMD EPYC).", "Our DFT code, HSE06 single point with band energies (6 atoms, 5×5×5 k-mesh, bands at 1 k-point): 33 s on 16 vCPUs (AMD EPYC).", "Our DFT code, HSE06 single point (6 atoms, 5×5×5 k-mesh): 28 s on 16 vCPUs (AMD EPYC).", "Our DFT code, r²SCAN single point with band energies (6 atoms, 5×5×5 k-mesh, bands at 4 k-points): 5 s on 4 vCPUs (AMD EPYC).", "Our DFT code, r²SCAN DFPT Γ-point phonons, permittivity and Born charges with their ground state (6 atoms, 5×5×5 k-mesh, 8×8×8 k-mesh for the density and further k-points of its own for the field's response): 36 s on 16 vCPUs (AMD EPYC).", "pydefect, finite-size charge corrections, 9 runs: 2 to 3 s each on 4 vCPUs (AMD EPYC), summing to 19 s.", "Its runs, timed or not, include those on the perfect crystal, and any on an element, but not those behind its hull of competing phases."]}}